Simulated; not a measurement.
{"formula": "HfCoSb", "space_group": "F-43m", "property": "point defect", "of": {"defect": "Sn on Sb's site"}, "method": {"name": "r²SCAN supercell at one k-point, searched from several starting structures in PBEsol, corrected for its size, and set against HSE06's band edges", "program": "VASP 6.6.1, with our DFT code for the band edges and the permittivity, and pydefect 0.10.1 for the correction", "known_error": "Twenty-four acceptors' levels were 0.26 eV from measured ones on average, and mostly too deep; formation energies were 0.5 eV off for Schottky and Frenkel pairs, nearly all in halides, and a like calculation of neutral oxygen vacancies was 0.8 eV off."}, "notes": ["Charges from +1 to −1 were calculated, in a supercell of 48 atoms whose images lie 10.4 Å apart. There, at one mean-value k-point, away from Γ, VASP relaxed eight defect structures with PBEsol, and then, with r²SCAN, the best at each charge that the defect held. A relaxation stops, often at its first step in the second functional, once it is predicted to gain under 4 meV more in the first or 8 meV in the second, and that gain is counted. One that runs out of steps may have up to 50 meV left. The size correction (after Kumagai and Oba) uses a static permittivity of 24.", "This method can miss carriers that trap themselves on low-spin Co in its oxides, so it may miss one on Co here, and a shallow level may in truth be deep.", "Only the nearest neighbours are listed, so longer bonds may be left out. HSE06 may make the gap of a non-magnetic compound of Co far too wide, as it does pyrite's by over 1 eV, so levels may lie nearer one edge or both than is given. The edges' error also passes into the formation energies of charged states, and of those with a shallow or localised carrier.", "The remaining notes are on the crystal's structure and ground state.", "The gap in r²SCAN is typically 20 to 30% too narrow, by our tests."], "structure": {"cell": {"a": 6.028}, "sites": [["Hf", "4a", 0, 0, 0], ["Co", "4c", 0.25, 0.25, 0.25], ["Sb", "4b", 0.5, 0.5, 0.5]], "relaxed_in": "r²SCAN", "starting_structure": "a calculated one from the Open Quantum Materials Database"}, "values": {"host_band_gap_eV": 1.48, "stable_charges": [0, -1], "transition_levels": [{"charges": "0/-1", "above_valence_band_eV": 0.03, "below_conduction_band_eV": 1.45, "kind": "shallow acceptor"}], "formation_energy_with_fermi_level_at_valence_band_top_eV": {"0": 0.42, "-1": 0.45}, "formation_energy_with_fermi_level_in_mid_gap_eV": -0.29, "growth_for_these_energies": {"favours_the_defect": "most", "chemical_potentials_from_elements_at_0_K_eV": {"Sn": 0.0, "Sb": -0.91}, "in_equilibrium_with": ["solid HfSn₂ from the Materials Project", "solid Hf₅Sn₄ from the Materials Project", "solid Co₂HfSn from the Materials Project"]}}, "ground_state": {"method": "r²SCAN", "program": "our DFT code", "energy_above_hull_meV_per_atom": 0, "magnetic_order": "none"}, "notes_on_the_results": {"notes": ["Aligned by the mean electrostatic potential, HSE06's valence-band top lies 0.15 eV below r²SCAN's, and its conduction-band bottom 0.03 eV above r²SCAN's, whose gap is 1.30 eV with the supercell's settings. These values leave out spin–orbit coupling, which narrows the ground state's gap by 0.03 eV. Unless it is said below, a deep level stays put while those edges move, so its depth changes by that edge's shift.", "The level (0/−1) is shallow: no deeper state of its hole was found by a search that began in PBEsol, and a hydrogen-like model with a calculated band mass of 1.2 free-electron masses binds it by roughly 0.027 eV.", "At a charge of −1, it has 4 Co at 2.65 Å and 6 Hf at 3.00 Å, where Sb had 4 Co at 2.61 Å and 6 Hf at 3.01 Å.", "With the Fermi level less than 1.03 eV below the conduction-band bottom its energy is below zero, so it would form until it had pushed the Fermi level back."]}, "run_times": {"this_property": ["Our DFT code, r²SCAN single point (3 atoms, 6×6×6 k-mesh): 4 s on 4 vCPUs (Intel Xeon).", "Our DFT code, HSE06 single point with band energies (3 atoms, 7×7×7 k-mesh, bands at 4 k-points): 31 s on 16 vCPUs (Intel Xeon).", "Our DFT code, r²SCAN single point with band energies (3 atoms, 7×7×7 k-mesh, bands at 4 k-points): 3 s on 4 vCPUs (Intel Xeon).", "Our DFT code, r²SCAN DFPT Γ-point phonons, permittivity and Born charges with their ground state (3 atoms, 7×7×7 k-mesh, further k-points of its own for the field's response): 13 s on 4 vCPUs (AMD EPYC).", "pydefect, finite-size charge corrections, 7 runs: 1 to 3 s each on 4 vCPUs, summing to 14 s.", "Its runs, timed or not, include those on the perfect crystal, and any on an element, but not those behind its hull of competing phases."]}}